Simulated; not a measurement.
{"material": "amorphous Ca₀.₉Mg₀.₁O₁ on Ga₂AsSb", "family": "amorphous insulators on silicon, germanium and other cubic channels", "design": {"channel": "Ga2AsSb", "host": "Ca", "guest": "Mg", "share": 0.1, "nitrogen": 0}, "what": "one periodic stack of amorphous Ca₀.₉Mg₀.₁O₁ and Ga₂AsSb(001), with two interfaces", "formula": "Ca71Ga48Mg8As20O91Sb20", "method": "A stack is periodic, with two abrupt interfaces on Ga₂AsSb(001), and has no native oxide, interlayer, hydrogen or fixed charge. Both of the channel's faces end in Ga. The insulator has just enough extra anions to take the electrons of the faces' cut bonds. The channel is an unstrained, ordered cell of eight atoms, and not a random alloy. The insulator was melted and quenched between the faces by the learned potential PET-MAD, with every mass set to 25 u, under restraints that keep the channel whole, its back bonds free of anions, the anions apart and the film unpolarised. Then r²SCAN relaxed it for up to about eight steps at one k-point, with the channel's inner planes held, and lined up the two sides by the potentials at their atoms. The insulator's edges are medians over 6 cells of the glass alone, which PET-MAD quenched and r²SCAN relaxed. They are from PBE0 with 1/ε∞ of exact exchange, in one snapshot of PET-MAD's zero-point and 300 K vibrations. The channel's edges are HSE06's at r²SCAN's lattice, with the valence edge raised as spin–orbit coupling raises r²SCAN's. The code is our DFT code, but for the channel's lattice and spin–orbit shift and the glass's ε∞, which are VASP's.", "check_against_measurements": {"summary": "This method failed its check, against internal photoemission from one group on 12 channels and photoemission from seven groups on silicon. Between channels, a change in the insulator's conduction edge over the channel's valence edge was 0.68 eV off (root mean square), where 0.5 was allowed and predicting no change gives 0.70. A change of insulator was 0.69 eV off for electrons, against 0.64, and 0.87 for holes, against 0.92. Without silica, both were about twice as far off as predicting no change. Against internal photoemission, the conduction edges of insulators other than silica lay 0.5 eV too low on silicon, on average, and 0.5 eV too high on germanium. Barriers for holes were 0.7 eV too high on average, and Al₂O₃'s and HfO₂'s on silicon 0.9 to 2.3 eV too high. Nine of the alloy channels weren't compared, SiGe among them. The channel's gap, which the barrier for electrons subtracts, is unchecked, as are the density, the permittivity and the bonds.", "properties": {}}, "caveats": ["The potential feels no long-range field, and it sets where the ions near the interface end up, and so the interface's dipole. Melting eight pairs again in r²SCAN moved their mean barriers by up to 0.7 eV, and the standard errors leave that out.", "A stack has a gap if r²SCAN gives it over 0.3 eV at its one k-point. The others are averaged in, and the mean is unsound if they are the majority.", "By our own rule, a cell is partly crystallised if its cations' strongest Bragg peak is over half a perfect crystal's. Glassy ones have 0.15 to 0.4 of it, and some lie between.", "The hybrid's gaps of these glasses can miss those of real films by about 2 eV either way. Silica's is 9.9 eV against a measured 8.9 (Afanas'ev and Stesmans, 2000)."], "this_stack": {"electron_barrier_ev": 2.199, "hole_barrier_ev": 2.208, "r2scan_gap_at_one_k_point_ev": 1.08}, "mean_of_all_stacks": {"electron_barrier_ev": 1.734, "hole_barrier_ev": 2.673, "percent_with_a_gap": 100.0}, "partly_crystallised": false, "strongest_bragg_peak_of_the_cations": 0.137, "mean_atom_of_the_channel_faces": {"bonds_to_insulator_anions": 2.062, "bonds_to_insulator_cations": 0.125, "bonds_along_the_face": 0.0, "share_with_under_four_bonds": 0.0}, "largest_force_left_ev_angstrom": 0.059, "quench_ps": 13.8, "structure_from_learned_potential": {"lattice_angstrom": [[11.814, 0.0, 0.0], [0.0, 11.814, 0.0], [0.0, 0.0, 39.894]], "sites_fractional": [["Ga", 0.9891, 0.9626, 0.3677], ["Ga", 0.2919, 0.2718, 0.3752], ["Ga", 0.061, 0.5073, 0.3957], ["Ga", 0.2306, 0.7339, 0.3701], ["Ga", 0.554, 0.0346, 0.3779], ["Ga", 0.7561, 0.2251, 0.3692], ["Ga", 0.4861, 0.479, 0.3706], ["Ga", 0.7769, 0.7875, 0.3639], ["As", 0.1348, 0.3819, 0.3402], ["Sb", 0.3878, 0.1181, 0.3374], ["As", 0.1257, 0.8637, 0.3316], ["Sb", 0.377, 0.623, 0.3333], ["As", 0.631, 0.3727, 0.3341], ["Sb", 0.8866, 0.1142, 0.3302], ["As", 0.6317, 0.8927, 0.333], ["Sb", 0.8932, 0.6216, 0.3356], ["Ga", 0.0192, 0.2593, 0.2982], ["Ga", 0.2432, 0.0011, 0.2973], ["Ga", 0.0075, 0.7452, 0.2947], ["Ga", 0.2386, 0.4974, 0.2972], ["Ga", 0.5114, 0.249, 0.2972], ["Ga", 0.7426, 0.0035, 0.2937], ["Ga", 0.5141, 0.7549, 0.2969], ["Ga", 0.7456, 0.5081, 0.2975], ["As", 0.125, 0.125, 0.2591], ["Sb", 0.375, 0.375, 0.2591], ["As", 0.125, 0.625, 0.2591], ["Sb", 0.375, 0.875, 0.2591], ["As", 0.625, 0.125, 0.2591], ["Sb", 0.875, 0.375, 0.2591], ["As", 0.625, 0.625, 0.2591], ["Sb", 0.875, 0.875, 0.2591], ["Ga", 0.0087, 0.0, 0.2221], ["Ga", 0.2413, 0.25, 0.2221], ["Ga", 0.0087, 0.5, 0.2221], ["Ga", 0.2413, 0.75, 0.2221], ["Ga", 0.5087, 0.0, 0.2221], ["Ga", 0.7413, 0.25, 0.2221], ["Ga", 0.5087, 0.5, 0.2221], ["Ga", 0.7413, 0.75, 0.2221], ["As", 0.125, 0.375, 0.1851], ["Sb", 0.375, 0.125, 0.1851], ["As", 0.125, 0.875, 0.1851], ["Sb", 0.375, 0.625, 0.1851], ["As", 0.625, 0.375, 0.1851], ["Sb", 0.875, 0.125, 0.1851], ["As", 0.625, 0.875, 0.1851], ["Sb", 0.875, 0.625, 0.1851], ["Ga", 0.0087, 0.25, 0.1481], ["Ga", 0.2413, 0.0, 0.1481], ["Ga", 0.0087, 0.75, 0.1481], ["Ga", 0.2413, 0.5, 0.1481], ["Ga", 0.5087, 0.25, 0.1481], ["Ga", 0.7413, 0.0, 0.1481], ["Ga", 0.5087, 0.75, 0.1481], ["Ga", 0.7413, 0.5, 0.1481], ["As", 0.125, 0.125, 0.111], ["Sb", 0.375, 0.375, 0.111], ["As", 0.125, 0.625, 0.111], ["Sb", 0.375, 0.875, 0.111], ["As", 0.625, 0.125, 0.111], ["Sb", 0.875, 0.375, 0.111], ["As", 0.625, 0.625, 0.111], ["Sb", 0.875, 0.875, 0.111], ["Ga", 0.013, 0.9992, 0.0724], ["Ga", 0.2346, 0.2556, 0.072], ["Ga", 0.0104, 0.5016, 0.0739], ["Ga", 0.2365, 0.7548, 0.0738], ["Ga", 0.5072, 0.0042, 0.074], ["Ga", 0.744, 0.2464, 0.0739], ["Ga", 0.5093, 0.5007, 0.0746], ["Ga", 0.7353, 0.7533, 0.0738], ["As", 0.1227, 0.3874, 0.0335], ["Sb", 0.3768, 0.1294, 0.0359], ["As", 0.1322, 0.8808, 0.0334], ["Sb", 0.3809, 0.6371, 0.0389], ["As", 0.6236, 0.3741, 0.0385], ["Sb", 0.878, 0.1235, 0.0353], ["As", 0.6179, 0.8776, 0.0355], ["Sb", 0.8762, 0.6318, 0.0379], ["Ga", 0.9693, 0.2858, 0.9992], ["Ga", 0.2845, 0.9844, 0.9953], ["Ga", 0.0228, 0.7399, 0.9994], ["Ga", 0.2383, 0.546, 0.9993], ["Ga", 0.529, 0.2325, 0.9998], ["Ga", 0.7283, 0.0087, 0.9995], ["Ga", 0.4724, 0.7826, 0.9971], ["Ga", 0.7605, 0.4806, 0.005], ["O", 0.7594, 0.2895, 0.7343], ["O", 0.4373, 0.0008, 0.614], ["Ca", 0.2882, 0.3865, 0.4467], ["Ca", 0.9815, 0.9844, 0.4518], ["O", 0.3075, 0.5081, 0.9593], ["O", 0.8706, 0.654, 0.6641], ["Ca", 0.0469, 0.2181, 0.403], ["O", 0.2939, 0.5666, 0.4708], ["Ca", 0.5681, 0.0732, 0.6527], ["O", 0.6926, 0.1931, 0.6331], ["O", 0.6822, 0.5506, 0.7457], ["Ca", 0.9526, 0.7236, 0.5032], ["Ca", 0.6721, 0.758, 0.5091], ["O", 0.3967, 0.238, 0.5624], ["O", 0.1427, 0.4127, 0.7533], ["Ca", 0.2645, 0.998, 0.6438], ["Ca", 0.2098, 0.2189, 0.5495], ["O", 0.1872, 0.1066, 0.6021], ["Ca", 0.5768, 0.0324, 0.7645], ["O", 0.2587, 0.0734, 0.9586], ["O", 0.9247, 0.544, 0.4174], ["O", 0.9439, 0.121, 0.6484], ["Ca", 0.2369, 0.9291, 0.917], ["O", 0.4698, 0.2824, 0.872], ["Ca", 0.2109, 0.4764, 0.6083], ["Ca", 0.9195, 0.1538, 0.5078], ["Ca", 0.226, 0.7654, 0.5907], ["Ca", 0.5217, 0.831, 0.6235], ["Ca", 0.3057, 0.5015, 0.7639], ["Ca", 0.5174, 0.4937, 0.9554], ["O", 0.0873, 0.6306, 0.6143], ["Ca", 0.2207, 0.7199, 0.447], ["Ca", 0.4024, 0.8243, 0.7504], ["Mg", 0.7461, 0.8094, 0.5771], ["O", 0.2498, 0.3042, 0.498], ["O", 0.1869, 0.8336, 0.645], ["Ca", 0.7093, 0.5547, 0.5696], ["Ca", 0.7506, 0.2668, 0.5774], ["Ca", 0.3627, 0.1885, 0.6135], ["Mg", 0.8444, 0.4668, 0.9394], ["Ca", 0.6985, 0.6193, 0.4437], ["Ca", 0.8383, 0.232, 0.6821], ["Ca", 0.6887, 0.3911, 0.5005], ["O", 0.2082, 0.2716, 0.9095], ["O", 0.6742, 0.9065, 0.6507], ["O", 0.5595, 0.5391, 0.4072], ["Ca", 0.7473, 0.5404, 0.6926], ["O", 0.5565, 0.408, 0.6778], ["O", 0.4737, 0.521, 0.9019], ["O", 0.1155, 0.6252, 0.9827], ["O", 0.3475, 0.5156, 0.5609], ["O", 0.6385, 0.1273, 0.9863], ["O", 0.3686, 0.1471, 0.6732], ["O", 0.2659, 0.9679, 0.463], ["Ca", 0.52, 0.5569, 0.6346], ["Ca", 0.4897, 0.3658, 0.8026], ["O", 0.5035, 0.0442, 0.5051], ["Ca", 0.4523, 0.6681, 0.5582], ["O", 0.5791, 0.0736, 0.7096], ["Ca", 0.9528, 0.3355, 0.8888], ["Ca", 0.9492, 0.7284, 0.4228], ["Ca", 0.4661, 0.2316, 0.5106], ["O", 0.0352, 0.2793, 0.8456], ["O", 0.0632, 0.8072, 0.4649], ["O", 0.3145, 0.8044, 0.4032], ["O", 0.6052, 0.6696, 0.6762], ["O", 0.0054, 0.176, 0.4561], ["O", 0.7244, 0.5492, 0.9639], ["O", 0.0724, 0.0216, 0.4018], ["O", 0.5978, 0.5825, 0.5211], ["Ca", 0.2609, 0.9959, 0.4077], ["Ca", 0.5759, 0.3328, 0.426], ["O", 0.5972, 0.4257, 0.5985], ["O", 0.2563, 0.1814, 0.8156], ["Ca", 0.9795, 0.6869, 0.5722], ["Ca", 0.0075, 0.7728, 0.6454], ["Ca", 0.7599, 0.414, 0.7747], ["Ca", 0.1503, 0.3394, 0.8059], ["Ca", 0.6132, 0.4163, 0.8744], ["Mg", 0.658, 0.3541, 0.6408], ["O", 0.5124, 0.1801, 0.7931], ["Mg", 0.9367, 0.935, 0.9444], ["O", 0.4179, 0.868, 0.6914], ["Ca", 0.8137, 0.0291, 0.6212], ["O", 0.8109, 0.0059, 0.4796], ["O", 0.8138, 0.7087, 0.5442], ["O", 0.0539, 0.013, 0.9204], ["O", 0.6489, 0.24, 0.531], ["O", 0.7821, 0.9403, 0.9614], ["Ca", 0.3775, 0.6704, 0.9263], ["O", 0.8044, 0.3982, 0.6605], ["O", 0.8568, 0.3017, 0.3958], ["Ca", 0.6031, 0.6576, 0.7835], ["O", 0.8782, 0.8824, 0.3921], ["Ca", 0.4486, 0.9243, 0.4678], ["O", 0.8425, 0.3668, 0.9821], ["Ca", 0.7229, 0.899, 0.4386], ["O", 0.4328, 0.6427, 0.7626], ["Mg", 0.4162, 0.0311, 0.7059], ["O", 0.5387, 0.705, 0.9625], ["O", 0.7293, 0.4299, 0.4461], ["O", 0.7692, 0.3634, 0.9075], ["O", 0.9526, 0.7773, 0.9585], ["O", 0.0535, 0.5831, 0.5279], ["Ca", 0.9775, 0.4211, 0.5447], ["Ca", 0.4536, 0.9752, 0.5557], ["Mg", 0.1271, 0.1457, 0.9394], ["O", 0.3157, 0.4358, 0.8182], ["Mg", 0.4423, 0.39, 0.5796], ["O", 0.5472, 0.747, 0.4612], ["Mg", 0.7477, 0.7468, 0.6427], ["O", 0.6431, 0.4612, 0.8187], ["O", 0.6271, 0.8893, 0.5532], ["Ca", 0.9386, 0.493, 0.633], ["Ca", 0.3812, 0.1898, 0.9205], ["Ca", 0.3376, 0.4147, 0.8734], ["Ca", 0.9188, 0.3682, 0.4519], ["Ca", 0.689, 0.0521, 0.5231], ["O", 0.0979, 0.3948, 0.6549], ["O", 0.3984, 0.3713, 0.3938], ["Ca", 0.34, 0.1872, 0.7662], ["O", 0.4959, 0.371, 0.4723], ["O", 0.247, 0.1976, 0.4143], ["O", 0.1148, 0.3487, 0.5767], ["Ca", 0.3654, 0.355, 0.6794], ["Ca", 0.145, 0.4023, 0.9452], ["O", 0.3082, 0.5454, 0.6965], ["O", 0.8554, 0.1002, 0.5651], ["Ca", 0.1863, 0.1499, 0.4723], ["O", 0.5349, 0.9477, 0.4154], ["O", 0.1298, 0.6516, 0.3982], ["O", 0.9953, 0.491, 0.9203], ["O", 0.1068, 0.396, 0.4238], ["Ca", 0.2228, 0.4936, 0.5191], ["O", 0.2236, 0.7441, 0.9086], ["O", 0.104, 0.0742, 0.5219], ["Ca", 0.5091, 0.7515, 0.4034], ["O", 0.8523, 0.4451, 0.5839], ["O", 0.6374, 0.1589, 0.3926], ["O", 0.5243, 0.2993, 0.9578], ["Ca", 0.5044, 0.5467, 0.7174], ["O", 0.3838, 0.0129, 0.7527], ["Ca", 0.1272, 0.4786, 0.7025], ["O", 0.0282, 0.2561, 0.9581], ["Ca", 0.1585, 0.1452, 0.8618], ["Ca", 0.0665, 0.2381, 0.6241], ["O", 0.3619, 0.8656, 0.9757], ["O", 0.8749, 0.3384, 0.5057], ["O", 0.3914, 0.6921, 0.6171], ["O", 0.8686, 0.8348, 0.6101], ["Ca", 0.711, 0.2486, 0.948], ["O", 0.6493, 0.6972, 0.6035], ["O", 0.368, 0.3785, 0.625], ["Ca", 0.5843, 0.2703, 0.7207], ["Ca", 0.4771, 0.5617, 0.4764], ["Ca", 0.7795, 0.4725, 0.3907], ["O", 0.8124, 0.7462, 0.4657], ["O", 0.432, 0.3629, 0.7448], ["Ca", 0.4188, 0.1313, 0.8412], ["Ca", 0.7311, 0.7451, 0.9662], ["O", 0.3441, 0.823, 0.5446], ["O", 0.0809, 0.8361, 0.5568], ["O", 0.7029, 0.7382, 0.4011], ["Ca", 0.1877, 0.896, 0.5131], ["O", 0.3198, 0.0565, 0.8842], ["Ca", 0.0711, 0.6667, 0.9269], ["Ca", 0.6118, 0.8445, 0.702], ["O", 0.5891, 0.8408, 0.76], ["Ca", 0.0317, 0.0093, 0.5726], ["Ca", 0.3154, 0.7199, 0.6685]]}, "structure_after_r2scan": {"lattice_angstrom": [[11.814, 0.0, 0.0], [0.0, 11.814, 0.0], [0.0, 0.0, 39.894]], "sites_fractional": [["Ga", 0.9804, 0.9503, 0.3684], ["Ga", 0.2816, 0.2606, 0.3754], ["Ga", 0.0584, 0.4939, 0.3961], ["Ga", 0.2232, 0.7246, 0.3702], ["Ga", 0.5467, 0.0241, 0.3772], ["Ga", 0.749, 0.2162, 0.3688], ["Ga", 0.47, 0.4761, 0.3731], ["Ga", 0.7686, 0.7764, 0.3637], ["As", 0.1314, 0.3757, 0.3403], ["Sb", 0.3832, 0.113, 0.3369], ["As", 0.1211, 0.858, 0.3318], ["Sb", 0.3718, 0.6186, 0.3327], ["As", 0.6241, 0.3703, 0.3351], ["Sb", 0.8834, 0.1072, 0.3304], ["As", 0.6297, 0.8881, 0.3326], ["Sb", 0.8871, 0.6167, 0.3344], ["Ga", 0.0158, 0.2551, 0.2988], ["Ga", 0.2397, 0.9973, 0.2977], ["Ga", 0.004, 0.7413, 0.2946], ["Ga", 0.2342, 0.4923, 0.2971], ["Ga", 0.5079, 0.246, 0.2976], ["Ga", 0.7399, 0.0002, 0.2934], ["Ga", 0.5115, 0.7523, 0.2972], ["Ga", 0.7405, 0.5035, 0.2977], ["As", 0.125, 0.125, 0.2591], ["Sb", 0.375, 0.375, 0.2591], ["As", 0.125, 0.625, 0.2591], ["Sb", 0.375, 0.875, 0.2591], ["As", 0.625, 0.125, 0.2591], ["Sb", 0.875, 0.375, 0.2591], ["As", 0.625, 0.625, 0.2591], ["Sb", 0.875, 0.875, 0.2591], ["Ga", 0.0087, 0.0, 0.2221], ["Ga", 0.2413, 0.25, 0.2221], ["Ga", 0.0087, 0.5, 0.2221], ["Ga", 0.2413, 0.75, 0.2221], ["Ga", 0.5087, 0.0, 0.2221], ["Ga", 0.7413, 0.25, 0.2221], ["Ga", 0.5087, 0.5, 0.2221], ["Ga", 0.7413, 0.75, 0.2221], ["As", 0.125, 0.375, 0.1851], ["Sb", 0.375, 0.125, 0.1851], ["As", 0.125, 0.875, 0.1851], ["Sb", 0.375, 0.625, 0.1851], ["As", 0.625, 0.375, 0.1851], ["Sb", 0.875, 0.125, 0.1851], ["As", 0.625, 0.875, 0.1851], ["Sb", 0.875, 0.625, 0.1851], ["Ga", 0.0087, 0.25, 0.1481], ["Ga", 0.2413, 0.0, 0.1481], ["Ga", 0.0087, 0.75, 0.1481], ["Ga", 0.2413, 0.5, 0.1481], ["Ga", 0.5087, 0.25, 0.1481], ["Ga", 0.7413, 0.0, 0.1481], ["Ga", 0.5087, 0.75, 0.1481], ["Ga", 0.7413, 0.5, 0.1481], ["As", 0.125, 0.125, 0.111], ["Sb", 0.375, 0.375, 0.111], ["As", 0.125, 0.625, 0.111], ["Sb", 0.375, 0.875, 0.111], ["As", 0.625, 0.125, 0.111], ["Sb", 0.875, 0.375, 0.111], ["As", 0.625, 0.625, 0.111], ["Sb", 0.875, 0.875, 0.111], ["Ga", 0.012, 1.0, 0.0727], ["Ga", 0.2329, 0.2565, 0.0721], ["Ga", 0.0096, 0.5022, 0.0738], ["Ga", 0.2361, 0.7548, 0.0741], ["Ga", 0.5068, 0.0048, 0.0743], ["Ga", 0.7435, 0.2461, 0.0739], ["Ga", 0.5084, 0.5014, 0.0747], ["Ga", 0.734, 0.7541, 0.0737], ["As", 0.1195, 0.3862, 0.0327], ["Sb", 0.3755, 0.1303, 0.0368], ["As", 0.1295, 0.8797, 0.0339], ["Sb", 0.3796, 0.6369, 0.0388], ["As", 0.6205, 0.3729, 0.0385], ["Sb", 0.8758, 0.1218, 0.0348], ["As", 0.614, 0.8762, 0.0352], ["Sb", 0.8738, 0.6315, 0.0378], ["Ga", 0.9618, 0.2858, 0.9984], ["Ga", 0.2786, 0.985, 0.9976], ["Ga", 0.021, 0.7384, 0.9994], ["Ga", 0.2362, 0.544, 0.9997], ["Ga", 0.526, 0.2309, 0.9998], ["Ga", 0.7247, 0.0072, 0.9991], ["Ga", 0.4651, 0.7833, 0.996], ["Ga", 0.7552, 0.4824, 0.0049], ["O", 0.7296, 0.2821, 0.7323], ["O", 0.4094, 0.9713, 0.6167], ["Ca", 0.2775, 0.3674, 0.4483], ["Ca", 0.9662, 0.9693, 0.4535], ["O", 0.303, 0.505, 0.9594], ["O", 0.8337, 0.6284, 0.6648], ["Ca", 0.0377, 0.2017, 0.4041], ["O", 0.2772, 0.55, 0.4719], ["Ca", 0.5406, 0.0421, 0.6556], ["O", 0.6572, 0.1654, 0.6334], ["O", 0.6467, 0.5346, 0.7455], ["Ca", 0.9365, 0.7106, 0.505], ["Ca", 0.654, 0.7375, 0.509], ["O", 0.3732, 0.2144, 0.5644], ["O", 0.1087, 0.383, 0.7558], ["Ca", 0.232, 0.9743, 0.6446], ["Ca", 0.1874, 0.1975, 0.5508], ["O", 0.1599, 0.0837, 0.6024], ["Ca", 0.5429, 0.0042, 0.7668], ["O", 0.2496, 0.0761, 0.9616], ["O", 0.9214, 0.5292, 0.4171], ["O", 0.9106, 0.1015, 0.6484], ["Ca", 0.2358, 0.9242, 0.922], ["O", 0.4544, 0.2766, 0.8702], ["Ca", 0.1796, 0.4532, 0.6103], ["Ca", 0.8973, 0.1403, 0.5075], ["Ca", 0.1942, 0.7413, 0.5924], ["Ca", 0.4817, 0.7981, 0.6319], ["Ca", 0.2701, 0.4772, 0.7645], ["Ca", 0.5129, 0.4903, 0.9551], ["O", 0.0545, 0.6075, 0.6156], ["Ca", 0.2082, 0.7053, 0.4478], ["Ca", 0.3669, 0.7986, 0.7527], ["Mg", 0.7135, 0.7853, 0.5776], ["O", 0.2346, 0.2849, 0.4993], ["O", 0.1506, 0.8115, 0.6467], ["Ca", 0.6773, 0.5325, 0.5699], ["Ca", 0.7227, 0.2491, 0.5788], ["Ca", 0.3385, 0.1616, 0.6154], ["Mg", 0.8358, 0.4691, 0.9389], ["Ca", 0.6834, 0.6054, 0.443], ["Ca", 0.8087, 0.214, 0.682], ["Ca", 0.6699, 0.3735, 0.4987], ["O", 0.201, 0.2704, 0.9114], ["O", 0.6426, 0.8776, 0.6545], ["O", 0.5226, 0.5402, 0.4119], ["Ca", 0.71, 0.5111, 0.6924], ["O", 0.5219, 0.3805, 0.6794], ["O", 0.4647, 0.5144, 0.9014], ["O", 0.1149, 0.6253, 0.9826], ["O", 0.322, 0.4947, 0.5633], ["O", 0.6333, 0.1249, 0.9861], ["O", 0.3345, 0.1193, 0.6752], ["O", 0.2516, 0.9516, 0.4642], ["Ca", 0.4786, 0.5263, 0.636], ["Ca", 0.4581, 0.3467, 0.8046], ["O", 0.4794, 0.0308, 0.5079], ["Ca", 0.4277, 0.6478, 0.5609], ["O", 0.5462, 0.0491, 0.7126], ["Ca", 0.9493, 0.3195, 0.8948], ["Ca", 0.939, 0.7139, 0.4237], ["Ca", 0.446, 0.2175, 0.5126], ["O", 0.0173, 0.2543, 0.8507], ["O", 0.0499, 0.7906, 0.4661], ["O", 0.3032, 0.7937, 0.4041], ["O", 0.5659, 0.6423, 0.676], ["O", 0.9909, 0.1617, 0.4566], ["O", 0.7166, 0.5515, 0.964], ["O", 0.0612, 0.0057, 0.4034], ["O", 0.5777, 0.5611, 0.5193], ["Ca", 0.2495, 0.9821, 0.409], ["Ca", 0.5603, 0.3161, 0.4244], ["O", 0.5661, 0.402, 0.5995], ["O", 0.2355, 0.1608, 0.8184], ["Ca", 0.9496, 0.6633, 0.573], ["Ca", 0.9716, 0.7477, 0.6468], ["Ca", 0.7287, 0.4006, 0.7739], ["Ca", 0.1229, 0.3155, 0.8094], ["Ca", 0.5996, 0.4077, 0.8738], ["Mg", 0.6197, 0.3258, 0.6417], ["O", 0.4867, 0.1602, 0.793], ["Mg", 0.9342, 0.9373, 0.9452], ["O", 0.3865, 0.8389, 0.6932], ["Ca", 0.7832, 0.0064, 0.6214], ["O", 0.7919, 0.9921, 0.4795], ["O", 0.7879, 0.6851, 0.5452], ["O", 0.0505, 0.0149, 0.9198], ["O", 0.6311, 0.2261, 0.5307], ["O", 0.7768, 0.9398, 0.9606], ["Ca", 0.3711, 0.6634, 0.9258], ["O", 0.7679, 0.3741, 0.6583], ["O", 0.8545, 0.2885, 0.3948], ["Ca", 0.5668, 0.6318, 0.7857], ["O", 0.8688, 0.8679, 0.3917], ["Ca", 0.4367, 0.9168, 0.4681], ["O", 0.8363, 0.369, 0.982], ["Ca", 0.707, 0.8802, 0.4393], ["O", 0.3974, 0.6174, 0.7631], ["Mg", 0.384, 0.0032, 0.7078], ["O", 0.5305, 0.7073, 0.961], ["O", 0.7134, 0.4158, 0.4424], ["O", 0.761, 0.361, 0.908], ["O", 0.9546, 0.7807, 0.9587], ["O", 0.0316, 0.5635, 0.5284], ["Ca", 0.9524, 0.4029, 0.5447], ["Ca", 0.4345, 0.9506, 0.5581], ["Mg", 0.1214, 0.1463, 0.9408], ["O", 0.2852, 0.4184, 0.8197], ["Mg", 0.4113, 0.3665, 0.5816], ["O", 0.5393, 0.7427, 0.4607], ["Mg", 0.7131, 0.7224, 0.643], ["O", 0.6116, 0.4512, 0.8175], ["O", 0.6085, 0.8711, 0.5506], ["Ca", 0.9049, 0.4698, 0.6333], ["Ca", 0.374, 0.1888, 0.9222], ["Ca", 0.3205, 0.4071, 0.8745], ["Ca", 0.9071, 0.3544, 0.4511], ["Ca", 0.6686, 0.0354, 0.524], ["O", 0.0601, 0.3693, 0.6554], ["O", 0.3868, 0.3605, 0.3933], ["Ca", 0.3106, 0.1633, 0.7679], ["O", 0.4785, 0.3513, 0.4711], ["O", 0.2375, 0.1823, 0.4137], ["O", 0.0874, 0.3266, 0.5769], ["Ca", 0.3319, 0.326, 0.6817], ["Ca", 0.1375, 0.4031, 0.9468], ["O", 0.2669, 0.5158, 0.6988], ["O", 0.8302, 0.0822, 0.5654], ["Ca", 0.1697, 0.1312, 0.474], ["O", 0.5233, 0.9396, 0.4148], ["O", 0.1229, 0.6398, 0.3973], ["O", 0.9891, 0.4905, 0.9211], ["O", 0.1003, 0.3791, 0.4232], ["Ca", 0.2029, 0.476, 0.52], ["O", 0.2188, 0.7424, 0.9093], ["O", 0.0809, 0.0543, 0.5215], ["Ca", 0.495, 0.7423, 0.4043], ["O", 0.8242, 0.4264, 0.5829], ["O", 0.6288, 0.1503, 0.3913], ["O", 0.5197, 0.2965, 0.9576], ["Ca", 0.4693, 0.5205, 0.7186], ["O", 0.3501, 0.9871, 0.7547], ["Ca", 0.0889, 0.4444, 0.7044], ["O", 0.0137, 0.2555, 0.9562], ["Ca", 0.1424, 0.1245, 0.8661], ["Ca", 0.0354, 0.2139, 0.6237], ["O", 0.3546, 0.8692, 0.9759], ["O", 0.856, 0.3245, 0.5035], ["O", 0.3503, 0.6634, 0.6207], ["O", 0.8337, 0.8099, 0.6114], ["Ca", 0.7089, 0.2486, 0.9495], ["O", 0.6089, 0.6779, 0.6029], ["O", 0.3367, 0.3537, 0.627], ["Ca", 0.5527, 0.2445, 0.7235], ["Ca", 0.4611, 0.5455, 0.4738], ["Ca", 0.7805, 0.4584, 0.3895], ["O", 0.8005, 0.73, 0.4651], ["O", 0.3976, 0.3395, 0.7461], ["Ca", 0.4014, 0.1182, 0.8429], ["Ca", 0.7197, 0.747, 0.9669], ["O", 0.3184, 0.8011, 0.5481], ["O", 0.0508, 0.8133, 0.5555], ["O", 0.6902, 0.7196, 0.3991], ["Ca", 0.1694, 0.8757, 0.5143], ["O", 0.313, 0.05, 0.8881], ["Ca", 0.0658, 0.6655, 0.9272], ["Ca", 0.582, 0.809, 0.7053], ["O", 0.5526, 0.8144, 0.7627], ["Ca", 0.0048, 0.9885, 0.5713], ["Ca", 0.2713, 0.6921, 0.6713]]}, "definitions": "The barrier for holes is the channel's valence edge less the insulator's, and that for electrons is the insulator's conduction edge less the channel's. By our own rule, the glass's valence edge passes over one filled level for every 20 anions, which in oxides usually puts it 0.2 to 0.7 eV under the highest, and with nitrogen can put it further. Its conduction edge passes over up to as many empty levels that are spread over fewer than ten atoms.", "run_times": ["r²SCAN and HSE06 on the channel's crystal in our DFT code (8 atoms): 91 s on 16 vCPUs (AMD EPYC).", "melt, quench and vibrations of the glass with PET-MAD, 6 runs (114 atoms): 2,491 to 3,576 s each on 4 vCPUs (AMD EPYC).", "r²SCAN relaxation of the glass in our DFT code, 6 runs (114 atoms): 143 to 1,750 s each on 16 vCPUs (AMD EPYC, Intel Xeon).", "levels of the glass in our DFT code, once with HSE06 and twice with dielectric-dependent PBE0, 6 runs (114 atoms): 460 to 734 s each on 16 vCPUs (AMD EPYC, Intel Xeon).", "melt and quench of the insulator on the channel with PET-MAD, 10 runs (258 atoms): 601 to 1,507 s each on 16 vCPUs (AMD EPYC, Intel Xeon).", "r²SCAN relaxation of the stack in our DFT code, 10 runs (258 atoms): 373 to 767 s each on 16 vCPUs (AMD EPYC, Intel Xeon)."]}